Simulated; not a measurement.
{"material": "TaNi₃ on 4H-SiC(0001)", "family": "contacts to silicon carbide", "design": {"semiconductor": "4H-SiC", "face": "(0001)", "contact": "TaNi3"}, "name": "TaNi₃ on 4H-SiC(0001)", "semiconductor": "4H-SiC", "semiconductor_face": "(0001)", "contact": "TaNi3", "contact_structure": "relaxed from COD 1522612", "contact_space_group": "I4/mmm", "spin": "none, so any magnetic order is left out", "terminating_element": null, "segregated_element": null, "method": "Periodic cells of alternating semiconductor and contact, each with two interfaces and its own orientation of the contact, which takes the strain. The learned potential PET-MAD chose each cell's endings and arrangement. Our DFT code then relaxed all but the semiconductor's middle in r²SCAN (PAW, 480 eV). A barrier joins r²SCAN's Fermi level to the bulk's HSE06 band edges through the electrostatic potential in that middle, with spin–orbit coupling in the valence edge. It is the named face's, and the interface energy is the mean of that face's and the opposite one's. The interface energy is against the bulk semiconductor and the strained contact, whose strain energy is the learned potential's, at the chemical potentials given, which are in the middle of any range that is left free, and against the pure element for any added atoms. That with no reservoir has each cell at the potentials that favour it least, of those that the two crystals allow. A relaxation has settled once its forces are under 0.12 eV/Å and the next step promises under 0.03 eV, or once they are under 0.35 eV/Å and two steps have gained under 0.03 eV.", "check_against_measurements": {"summary": "This method failed its comparison with measurements on such contacts. Against 8 published barriers of cleanly laid or reacted contacts on bare 6H-SiC, it was 0.39 eV off (root mean square), and 0.18 eV too high on average. Seven more, on oxygen-covered 3C-SiC, were 0.71 eV too low. Over all 15, the difference between two contacts was 0.51 eV off, which is worse than the 0.41 eV of predicting none, and had the right sign in only 12 of 23 pairs that differ by 0.2 eV or more. Most compounds, and interface energies, are unchecked. The calculated gaps are 0.11 to 0.14 eV under the measured ones in Hara's thesis (Kyoto University). So these values are this method's, and aren't known to be a real contact's.", "properties": {}}, "notes": ["on this polar face the barrier is rough, as the potential's slope in the semiconductor's middle is followed in a straight line to the face", "every interface is clean and at 0 K; the search lets the outer 3 to 4 Å of each crystal mix, which for a reactive metal can take up most or all of the contact, as that may be only 11 Å thick", "the search is short and can miss the lowest arrangement, and the barriers have no image lowering or band bending", "the k-mesh is shifted to leave out the zone's centre, so states at a band's very edge aren't sampled; a negative barrier means that the Fermi level lies in the band, and its size is rough", "VASP supplied the band edges' small steps from the k-mesh to the true extrema, and the spin–orbit shift", "the search could add or remove outer atoms, so the element that meets the contact needn't be the one that usually ends this face"], "electron_barrier_eV": 1.49, "hole_barrier_eV": 1.65, "hse06_band_gap_eV": 3.14, "interface_energy_J_per_m2": 1.55, "interface_energy_with_no_reservoir_J_per_m2": 2.18, "values_are": "means over the cells", "cells_without_a_result": 0, "barrier_standard_error_eV": 0.19, "barrier_standard_error_is": "from the 0.27 eV by which such a contact's cells usually scatter", "chemical_potentials_against_the_elements_eV": {"Si": -0.36, "C": -0.36, "Ta": -0.68, "Ni": -0.23}, "cells": [{"contact_face": "(001)", "contact_strains_percent": [4.7, 0.7], "area_angstrom2": 41.0, "formula": "C40Ni41Si47Ta12", "electron_barrier_eV": 1.54, "hole_barrier_eV": 1.59, "interface_energy_J_per_m2": 1.36, "rough_electron_barrier_at_the_opposite_face_eV": 1.02, "k_mesh": [6, 4, 1], "largest_force_eV_per_angstrom": 0.071, "relaxation_settled": true, "thickest_mixed_layer_angstrom": 0.6, "contact_atoms": 53, "contact_atoms_over_3.6_angstrom_from_the_semiconductors": 30, "structure_from_the_learned_potential": {"lattice_angstrom": [[0.0, 5.327, 0.0], [-7.689, -2.664, 0.0], [3.208, -1.409, 38.336]], "species": ["Ta", "Ta", "Ta", "Ni", "Ni", "Ni", "Ni", "Ni", "Ni", "Ni", "Ni", "Ni", "Si", "Si", "Si", "Si", "Si", "C", "C", "C", "C", "C", "Si", "Si", "Si", "Si", "Si", "C", "C", "C", "C", "C", "Si", "Si", "Si", "Si", "Si", "C", "C", "C", "C", "C", "Si", "Si", "Si", "Si", "Si", "C", "C", "C", "C", "C", "Si", "Si", "Si", "Si", "Si", "C", "C", "C", "C", "C", "Si", "Si", "Si", "Si", "Si", "C", "C", "C", "C", "C", "Si", "Si", "Si", "Si", "Si", "C", "C", "C", "C", "C", "Si", "Si", "Si", "Si", "Si", "C", "C", "C", "C", "C", "Si", "Si", "Si", "Si", "Si", "Ni", "Si", "Ni", "Ni", "Si", "Ni", "Ni", "Ta", "Ta", "Ni", "Ni", "Ta", "Ni", "Ni", "Ni", "Ni", "Ni", "Ni", "Ni", "Ni", "Ni", "Ni", "Ta", "Ta", "Ta", "Ni", "Ni", "Ni", "Ni", "Ni", "Ni", "Ni", "Ni", "Ni", "Ta", "Ta", "Ta", "Ni", "Ni", "Ni", "Ni", "Ni", "Ni"], "cartesian_positions_angstrom": [[-2.039, 4.451, -13.042], [-7.189, -0.875, -13.041], [-4.614, 1.783, -13.038], [-4.613, -0.875, -12.972], [-7.178, 1.785, -12.917], [-2.05, 1.784, -12.915], [-3.373, 3.141, -11.191], [-5.856, 3.14, -11.19], [-3.37, 0.424, -11.169], [-5.862, 0.424, -11.168], [-0.779, 3.115, -11.06], [-0.763, 0.454, -11.06], [-4.613, -0.902, -9.78], [-2.418, 1.801, -9.757], [-6.81, 1.801, -9.754], [-7.29, -0.869, -9.719], [-1.937, 4.459, -9.718], [-6.23, 1.784, -7.904], [-2.998, 1.784, -7.905], [-4.614, -0.905, -7.882], [-1.59, 4.441, -7.844], [-7.639, -0.887, -7.844], [-4.614, 0.902, -7.347], [-3.088, 3.54, -7.218], [-1.509, 0.881, -7.215], [-6.14, -1.787, -7.217], [-0.03, 3.545, -7.215], [-1.529, 0.887, -5.338], [-6.145, -1.779, -5.34], [-7.698, 0.886, -5.338], [-3.082, 3.548, -5.34], [-4.613, 0.896, -5.41], [-7.685, -0.89, -4.71], [-4.613, -0.879, -4.726], [-6.147, 1.772, -4.726], [-1.542, 4.437, -4.71], [-3.08, 1.772, -4.726], [-7.69, -0.888, -2.836], [-4.614, -0.888, -2.836], [-6.152, 1.776, -2.836], [-1.538, 4.44, -2.836], [-3.076, 1.776, -2.836], [-6.152, 0.0, -2.205], [-3.076, 0.0, -2.205], [-4.614, 2.664, -2.205], [0.0, 0.0, -2.205], [-1.538, 2.664, -2.205], [-6.152, 0.0, -0.312], [-3.076, 0.0, -0.312], [-4.614, 2.664, -0.312], [0.0, 0.0, -0.312], [-1.538, 2.664, -0.312], [-7.69, -0.888, 0.312], [-4.614, -0.888, 0.312], [-6.152, 1.776, 0.312], [-1.538, 4.44, 0.312], [-3.076, 1.776, 0.312], [-7.69, -0.888, 2.199], [-4.614, -0.888, 2.199], [-6.152, 1.776, 2.199], [-1.538, 4.44, 2.199], [-3.076, 1.776, 2.199], [-1.538, 0.888, 2.83], [-6.152, -1.776, 2.83], [-7.69, 0.888, 2.83], [-3.076, 3.552, 2.83], [-4.614, 0.888, 2.83], [-1.538, 0.891, 4.726], [-6.15, -1.776, 4.725], [-7.688, 0.892, 4.726], [-3.076, 3.553, 4.726], [-4.612, 0.888, 4.729], [-7.687, -0.885, 5.344], [-4.615, -0.89, 5.35], [-6.149, 1.777, 5.354], [-1.538, 4.442, 5.346], [-3.077, 1.779, 5.354], [-7.685, -0.882, 7.228], [-1.538, 4.444, 7.235], [-4.616, -0.895, 7.243], [-6.146, 1.777, 7.25], [-3.08, 1.781, 7.252], [-1.526, 2.667, 7.859], [-7.688, -2.653, 7.862], [-3.084, -0.005, 7.86], [-6.15, -0.004, 7.876], [-4.618, 2.667, 7.89], [-0.006, 0.018, 9.746], [-1.521, 2.67, 9.758], [-3.1, -0.005, 9.759], [-6.155, -0.01, 9.77], [-4.628, 2.674, 9.823], [-3.048, 1.764, 10.329], [-1.565, 4.446, 10.359], [-6.19, 1.756, 10.419], [0.007, 1.779, 10.47], [-4.624, -0.871, 10.507], [-4.397, 2.404, 12.084], [-0.655, 4.955, 12.571], [-6.442, 1.204, 12.587], [-2.796, 4.334, 12.688], [-2.41, 1.681, 12.745], [-5.302, -0.82, 12.765], [-0.097, 1.839, 12.787], [-6.456, 2.893, 14.44], [-4.09, 0.463, 14.473], [-3.919, 3.086, 14.469], [-1.466, 0.47, 14.543], [-1.343, 3.178, 14.652], [-6.554, 0.194, 14.716], [-2.718, 4.439, 16.328], [-0.125, 1.634, 16.363], [-5.246, 1.713, 16.346], [-2.709, 1.745, 16.326], [-0.09, 4.421, 16.369], [-5.226, -1.023, 16.337], [-3.974, 0.387, 18.148], [-1.403, 3.06, 18.116], [-6.524, 3.027, 18.17], [-6.529, 0.346, 18.127], [-3.958, 3.05, 18.154], [-1.423, 0.4, 18.153], [-5.25, -0.954, 19.949], [-2.685, 1.722, 19.952], [-0.126, 4.362, 19.938], [-5.252, 1.7, 19.942], [-2.685, 4.377, 19.95], [-0.127, 1.716, 19.947], [-6.529, 0.375, 21.742], [-3.971, 3.044, 21.742], [-1.404, 0.38, 21.744], [-1.404, 3.046, 21.749], [-6.533, 3.035, 21.733], [-3.97, 0.381, 21.741], [-0.117, 1.708, 23.552], [-5.251, 1.71, 23.559], [-2.696, 4.372, 23.552], [-0.116, 4.372, 23.553], [-5.252, -0.956, 23.558], [-2.695, 1.712, 23.553]]}, "structure_relaxed_in_r2scan": {"lattice_angstrom": [[0.0, 5.327, 0.0], [-7.689, -2.664, 0.0], [3.209, -1.418, 38.35]], "species": ["Ta", "Ta", "Ta", "Ni", "Ni", "Ni", "Ni", "Ni", "Ni", "Ni", "Ni", "Ni", "Si", "Si", "Si", "Si", "Si", "C", "C", "C", "C", "C", "Si", "Si", "Si", "Si", "Si", "C", "C", "C", "C", "C", "Si", "Si", "Si", "Si", "Si", "C", "C", "C", "C", "C", "Si", "Si", "Si", "Si", "Si", "C", "C", "C", "C", "C", "Si", "Si", "Si", "Si", "Si", "C", "C", "C", "C", "C", "Si", "Si", "Si", "Si", "Si", "C", "C", "C", "C", "C", "Si", "Si", "Si", "Si", "Si", "C", "C", "C", "C", "C", "Si", "Si", "Si", "Si", "Si", "C", "C", "C", "C", "C", "Si", "Si", "Si", "Si", "Si", "Ni", "Si", "Ni", "Ni", "Si", "Ni", "Ni", "Ta", "Ta", "Ni", "Ni", "Ta", "Ni", "Ni", "Ni", "Ni", "Ni", "Ni", "Ni", "Ni", "Ni", "Ni", "Ta", "Ta", "Ta", "Ni", "Ni", "Ni", "Ni", "Ni", "Ni", "Ni", "Ni", "Ni", "Ta", "Ta", "Ta", "Ni", "Ni", "Ni", "Ni", "Ni", "Ni"], "cartesian_positions_angstrom": [[-2.026, 4.461, -13.04], [-7.202, -0.87, -13.041], [-4.613, 1.788, -13.037], [-4.613, -0.869, -12.989], [-7.176, 1.792, -12.926], [-2.052, 1.792, -12.924], [-3.376, 3.159, -11.188], [-5.851, 3.158, -11.185], [-3.377, 0.418, -11.159], [-5.85, 0.418, -11.164], [-0.769, 3.128, -11.049], [-0.77, 0.467, -11.045], [-4.615, -0.906, -9.758], [-2.418, 1.811, -9.765], [-6.809, 1.805, -9.765], [-7.284, -0.861, -9.718], [-1.942, 4.46, -9.718], [-6.232, 1.787, -7.914], [-2.996, 1.787, -7.914], [-4.614, -0.911, -7.874], [-1.592, 4.443, -7.844], [-7.635, -0.884, -7.844], [-4.614, 0.899, -7.353], [-3.083, 3.543, -7.217], [-1.51, 0.883, -7.222], [-6.144, -1.784, -7.217], [-0.028, 3.546, -7.222], [-1.529, 0.886, -5.337], [-6.146, -1.781, -5.334], [-7.699, 0.886, -5.337], [-3.082, 3.546, -5.334], [-4.614, 0.897, -5.407], [-7.686, -0.89, -4.716], [-4.614, -0.88, -4.732], [-6.147, 1.772, -4.73], [-1.542, 4.437, -4.716], [-3.081, 1.772, -4.73], [-7.69, -0.888, -2.836], [-4.614, -0.888, -2.836], [-6.152, 1.776, -2.836], [-1.538, 4.44, -2.836], [-3.076, 1.776, -2.836], [-6.152, 0.0, -2.205], [-3.076, 0.0, -2.205], [-4.614, 2.664, -2.205], [0.0, 0.0, -2.205], [-1.538, 2.664, -2.205], [-6.152, 0.0, -0.312], [-3.076, 0.0, -0.312], [-4.614, 2.664, -0.312], [0.0, 0.0, -0.312], [-1.538, 2.664, -0.312], [-7.69, -0.888, 0.312], [-4.614, -0.888, 0.312], [-6.152, 1.776, 0.312], [-1.538, 4.44, 0.312], [-3.076, 1.776, 0.312], [-7.69, -0.888, 2.199], [-4.614, -0.888, 2.199], [-6.152, 1.776, 2.199], [-1.538, 4.44, 2.199], [-3.076, 1.776, 2.199], [-1.538, 0.888, 2.83], [-6.152, -1.776, 2.83], [-7.69, 0.888, 2.83], [-3.076, 3.552, 2.83], [-4.614, 0.888, 2.83], [-1.54, 0.894, 4.721], [-6.152, -1.774, 4.72], [-7.688, 0.894, 4.72], [-3.076, 3.554, 4.721], [-4.613, 0.889, 4.724], [-7.689, -0.882, 5.345], [-4.615, -0.889, 5.35], [-6.149, 1.779, 5.354], [-1.539, 4.445, 5.347], [-3.078, 1.781, 5.353], [-7.688, -0.877, 7.223], [-1.54, 4.451, 7.229], [-4.617, -0.888, 7.238], [-6.149, 1.782, 7.243], [-3.079, 1.787, 7.246], [-1.527, 2.676, 7.864], [-7.69, -2.647, 7.865], [-3.085, 0.004, 7.863], [-6.153, 0.001, 7.874], [-4.619, 2.672, 7.889], [-0.006, 0.024, 9.743], [-1.524, 2.681, 9.754], [-3.096, 0.007, 9.754], [-6.152, -0.008, 9.76], [-4.623, 2.679, 9.818], [-3.044, 1.774, 10.346], [-1.562, 4.453, 10.365], [-6.189, 1.758, 10.413], [0.006, 1.79, 10.472], [-4.62, -0.861, 10.503], [-4.4, 2.361, 12.119], [-0.653, 4.945, 12.57], [-6.439, 1.189, 12.577], [-2.784, 4.321, 12.701], [-2.411, 1.682, 12.766], [-5.288, -0.859, 12.773], [-0.114, 1.829, 12.772], [-6.46, 2.874, 14.431], [-4.104, 0.444, 14.474], [-3.916, 3.039, 14.48], [-1.471, 0.474, 14.53], [-1.329, 3.192, 14.665], [-6.556, 0.179, 14.712], [-2.722, 4.437, 16.318], [-0.121, 1.624, 16.367], [-5.243, 1.705, 16.345], [-2.714, 1.737, 16.32], [-0.082, 4.414, 16.378], [-5.23, -1.029, 16.338], [-3.978, 0.376, 18.148], [-1.401, 3.054, 18.097], [-6.519, 3.027, 18.176], [-6.527, 0.344, 18.13], [-3.953, 3.041, 18.158], [-1.426, 0.391, 18.152], [-5.247, -0.957, 19.951], [-2.684, 1.716, 19.954], [-0.128, 4.358, 19.938], [-5.25, 1.695, 19.952], [-2.683, 4.371, 19.953], [-0.129, 1.714, 19.948], [-6.531, 0.373, 21.742], [-3.97, 3.038, 21.743], [-1.404, 0.375, 21.754], [-1.403, 3.041, 21.754], [-6.534, 3.036, 21.731], [-3.967, 0.373, 21.742], [-0.114, 1.702, 23.57], [-5.251, 1.708, 23.567], [-2.695, 4.373, 23.571], [-0.114, 4.373, 23.571], [-5.252, -0.957, 23.569], [-2.694, 1.703, 23.572]]}}, {"contact_face": "(110)", "contact_strains_percent": [4.7, -3.2], "area_angstrom2": 57.4, "formula": "C63Ni50Si71Ta15", "electron_barrier_eV": 1.44, "hole_barrier_eV": 1.7, "interface_energy_J_per_m2": 1.74, "rough_electron_barrier_at_the_opposite_face_eV": 1.3, "k_mesh": [6, 4, 1], "largest_force_eV_per_angstrom": 0.05, "relaxation_settled": true, "thickest_mixed_layer_angstrom": 0.4, "contact_atoms": 65, "contact_atoms_over_3.6_angstrom_from_the_semiconductors": 40, "structure_from_the_learned_potential": {"lattice_angstrom": [[0.0, 5.327, 0.0], [-10.765, -2.664, 0.0], [3.344, -1.083, 38.558]], "species": ["Ni", "Ni", "Ni", "Ni", "Ni", "Ni", "Ni", "Ta", "Ta", "Ta", "Ni", "Ni", "Ni", "Ni", "Ni", "Ni", "Ni", "Ni", "Si", "Si", "Si", "Si", "Si", "Si", "Si", "C", "C", "C", "C", "C", "C", "C", "Si", "Si", "Si", "Si", "Si", "Si", "Si", "C", "C", "C", "C", "C", "C", "C", "Si", "Si", "Si", "Si", "Si", "Si", "Si", "C", "C", "C", "C", "C", "C", "C", "Si", "Si", "Si", "Si", "Si", "Si", "Si", "C", "C", "C", "C", "C", "C", "C", "Si", "Si", "Si", "Si", "Si", "Si", "Si", "C", "C", "C", "C", "C", "C", "C", "Si", "Si", "Si", "Si", "Si", "Si", "Si", "C", "C", "C", "C", "C", "C", "C", "Si", "Si", "Si", "Si", "Si", "Si", "Si", "C", "C", "C", "C", "C", "C", "C", "Si", "Si", "Si", "Si", "Si", "Si", "Si", "C", "C", "C", "C", "C", "C", "C", "Si", "Si", "Si", "Si", "Si", "Si", "Si", "C", "C", "C", "C", "C", "C", "C", "Si", "Si", "Si", "Si", "Si", "Si", "Si", "Ni", "Ni", "Ni", "Ni", "Ni", "Si", "Ni", "Ni", "Ni", "Ta", "Ta", "Ta", "Ni", "Ni", "Ni", "Ni", "Ni", "Ni", "Ta", "Ta", "Ta", "Ni", "Ni", "Ni", "Ni", "Ni", "Ni", "Ni", "Ni", "Ni", "Ta", "Ta", "Ta", "Ni", "Ni", "Ni", "Ni", "Ni", "Ni", "Ni", "Ni", "Ni", "Ta", "Ta", "Ta", "Ni", "Ni", "Ni"], "cartesian_positions_angstrom": [[-5.891, 1.256, -16.243], [-9.492, 1.258, -16.242], [-9.493, -1.407, -16.234], [-5.89, -1.406, -16.233], [-2.318, 3.904, -16.17], [-2.3, 1.242, -16.166], [-7.69, 2.596, -15.065], [-4.112, 2.553, -15.0], [-0.507, -0.111, -14.999], [-7.693, -0.03, -15.011], [-4.15, -0.072, -14.829], [-0.47, 2.592, -14.828], [-6.113, 3.814, -13.712], [-9.27, -1.513, -13.712], [-9.335, 1.414, -13.704], [-6.046, 1.414, -13.703], [-2.4, 3.848, -13.585], [-2.217, 1.182, -13.584], [-7.691, 2.598, -12.504], [-4.443, 2.866, -12.376], [-0.173, 0.207, -12.376], [-9.696, -0.049, -12.166], [-5.689, -0.051, -12.165], [-3.34, -0.047, -12.142], [-1.279, 2.617, -12.143], [-7.691, 2.65, -10.535], [-4.584, 2.672, -10.44], [-0.034, 0.009, -10.441], [-9.246, -0.015, -10.362], [-6.136, -0.016, -10.361], [-1.551, 2.662, -10.294], [-3.066, -0.002, -10.294], [-9.233, 1.784, -9.834], [-6.149, 1.783, -9.833], [-7.691, -0.908, -9.827], [-1.537, 4.444, -9.728], [-3.08, 1.78, -9.728], [-0.013, 1.763, -9.706], [-4.603, -0.902, -9.706], [-6.154, 1.783, -7.924], [-9.227, 1.783, -7.925], [-7.69, -0.903, -7.92], [-1.531, 4.444, -7.85], [-3.085, 1.78, -7.85], [-10.766, -0.898, -7.844], [-4.615, -0.898, -7.843], [-7.69, 0.883, -7.284], [-6.16, 3.545, -7.247], [-9.22, -1.782, -7.247], [-10.755, 0.891, -7.24], [-4.625, 0.891, -7.239], [-1.542, 0.888, -7.215], [-3.072, 3.552, -7.215], [-1.539, 0.889, -5.335], [-9.223, -1.78, -5.355], [-10.758, 0.89, -5.35], [-6.156, 3.548, -5.354], [-7.69, 0.884, -5.376], [-3.074, 3.553, -5.335], [-4.621, 0.89, -5.349], [-10.761, -0.888, -4.723], [-7.69, -0.889, -4.728], [-9.221, 1.774, -4.726], [-4.618, -0.888, -4.723], [-6.158, 1.774, -4.726], [-1.534, 4.439, -4.717], [-3.08, 1.775, -4.718], [-10.765, -0.888, -2.836], [-7.69, -0.888, -2.836], [-9.227, 1.776, -2.836], [-4.614, -0.888, -2.836], [-6.152, 1.776, -2.836], [-1.538, 4.44, -2.836], [-3.076, 1.776, -2.836], [-9.227, 0.0, -2.205], [-6.152, 0.0, -2.205], [-7.69, 2.664, -2.205], [-3.076, 0.0, -2.205], [-4.614, 2.664, -2.205], [0.0, 0.0, -2.205], [-1.538, 2.664, -2.205], [-9.227, 0.0, -0.312], [-6.152, 0.0, -0.312], [-7.69, 2.664, -0.312], [-3.076, 0.0, -0.312], [-4.614, 2.664, -0.312], [0.0, 0.0, -0.312], [-1.538, 2.664, -0.312], [-10.765, -0.888, 0.312], [-7.69, -0.888, 0.312], [-9.227, 1.776, 0.312], [-4.614, -0.888, 0.312], [-6.152, 1.776, 0.312], [-1.538, 4.44, 0.312], [-3.076, 1.776, 0.312], [-10.765, -0.888, 2.199], [-7.69, -0.888, 2.199], [-9.227, 1.776, 2.199], [-4.614, -0.888, 2.199], [-6.152, 1.776, 2.199], [-1.538, 4.44, 2.199], [-3.076, 1.776, 2.199], [-1.538, 0.888, 2.83], [-9.227, -1.776, 2.83], [-10.765, 0.888, 2.83], [-6.152, 3.552, 2.83], [-7.69, 0.888, 2.83], [-3.076, 3.552, 2.83], [-4.614, 0.888, 2.83], [-1.534, 0.892, 4.724], [-9.222, -1.776, 4.731], [-10.765, 0.889, 4.726], [-6.151, 3.552, 4.734], [-7.689, 0.888, 4.728], [-3.079, 3.553, 4.726], [-4.614, 0.889, 4.725], [-10.759, -0.886, 5.346], [-7.686, -0.884, 5.356], [-9.227, 1.772, 5.351], [-4.614, -0.882, 5.352], [-6.152, 1.772, 5.354], [-1.542, 4.443, 5.339], [-3.075, 1.774, 5.343], [-1.548, 4.446, 7.226], [-3.074, 1.772, 7.232], [-6.154, 1.772, 7.249], [-10.754, -0.885, 7.241], [-9.229, 1.77, 7.248], [-4.614, -0.877, 7.251], [-7.685, -0.878, 7.258], [-1.537, 2.671, 7.833], [-0.011, 5.323, 7.847], [-4.61, 2.672, 7.849], [-7.691, 2.674, 7.864], [-3.074, 0.003, 7.884], [-9.222, -0.002, 7.892], [-6.146, -0.001, 7.903], [-4.609, 2.672, 9.726], [-1.537, 2.666, 9.714], [-0.018, 5.31, 9.733], [-7.693, 2.681, 9.753], [-3.074, -0.004, 9.812], [-6.139, -0.005, 9.829], [-9.215, -0.009, 9.84], [-6.142, 1.809, 10.357], [-3.08, 1.808, 10.355], [-9.226, 1.805, 10.36], [-0.049, 1.748, 10.37], [-1.517, 4.406, 10.447], [-4.584, -0.929, 10.504], [-7.67, -0.913, 10.527], [-6.126, 0.119, 12.047], [-2.649, 0.241, 12.09], [-9.707, -0.022, 12.11], [-2.587, 2.959, 12.252], [-6.121, 2.802, 12.346], [-9.696, 2.92, 12.457], [-0.745, 4.272, 13.18], [-7.875, -1.199, 13.27], [-4.336, 1.514, 13.372], [-4.362, 4.171, 13.466], [-0.894, 1.601, 13.441], [-7.847, 1.404, 13.472], [-9.734, 0.164, 14.635], [-2.567, 0.153, 14.679], [-6.119, 0.148, 14.69], [-9.723, 2.833, 14.712], [-2.576, 2.878, 14.756], [-6.14, 2.827, 14.777], [-4.341, 1.498, 15.962], [-7.944, -1.158, 15.941], [-0.744, 4.167, 15.922], [-0.758, 1.503, 15.94], [-4.356, 4.171, 15.997], [-7.951, 1.494, 15.954], [-2.536, 0.162, 17.229], [-6.155, 2.831, 17.261], [-9.735, 0.168, 17.219], [-2.54, 2.841, 17.25], [-6.154, 0.168, 17.237], [-9.732, 2.834, 17.238], [-4.347, 4.166, 18.519], [-7.95, 1.498, 18.518], [-0.751, 1.5, 18.51], [-0.745, 4.164, 18.51], [-4.345, 1.499, 18.503], [-7.953, -1.161, 18.516], [-2.534, 2.84, 19.784], [-6.159, 0.163, 19.781], [-9.731, 2.832, 19.809], [-2.534, 0.161, 19.781], [-6.161, 2.839, 19.788], [-9.733, 0.166, 19.806], [-4.346, 1.506, 21.026], [-7.947, -1.163, 21.108], [-0.748, 4.164, 21.107], [-0.748, 1.5, 21.061], [-4.348, 4.165, 21.049], [-7.95, 1.5, 21.063]]}, "structure_relaxed_in_r2scan": {"lattice_angstrom": [[0.0, 5.327, 0.0], [-10.765, -2.664, 0.0], [3.355, -1.07, 38.556]], "species": ["Ni", "Ni", "Ni", "Ni", "Ni", "Ni", "Ni", "Ta", "Ta", "Ta", "Ni", "Ni", "Ni", "Ni", "Ni", "Ni", "Ni", "Ni", "Si", "Si", "Si", "Si", "Si", "Si", "Si", "C", "C", "C", "C", "C", "C", "C", "Si", "Si", "Si", "Si", "Si", "Si", "Si", "C", "C", "C", "C", "C", "C", "C", "Si", "Si", "Si", "Si", "Si", "Si", "Si", "C", "C", "C", "C", "C", "C", "C", "Si", "Si", "Si", "Si", "Si", "Si", "Si", "C", "C", "C", "C", "C", "C", "C", "Si", "Si", "Si", "Si", "Si", "Si", "Si", "C", "C", "C", "C", "C", "C", "C", "Si", "Si", "Si", "Si", "Si", "Si", "Si", "C", "C", "C", "C", "C", "C", "C", "Si", "Si", "Si", "Si", "Si", "Si", "Si", "C", "C", "C", "C", "C", "C", "C", "Si", "Si", "Si", "Si", "Si", "Si", "Si", "C", "C", "C", "C", "C", "C", "C", "Si", "Si", "Si", "Si", "Si", "Si", "Si", "C", "C", "C", "C", "C", "C", "C", "Si", "Si", "Si", "Si", "Si", "Si", "Si", "Ni", "Ni", "Ni", "Ni", "Ni", "Si", "Ni", "Ni", "Ni", "Ta", "Ta", "Ta", "Ni", "Ni", "Ni", "Ni", "Ni", "Ni", "Ta", "Ta", "Ta", "Ni", "Ni", "Ni", "Ni", "Ni", "Ni", "Ni", "Ni", "Ni", "Ta", "Ta", "Ta", "Ni", "Ni", "Ni", "Ni", "Ni", "Ni", "Ni", "Ni", "Ni", "Ta", "Ta", "Ta", "Ni", "Ni", "Ni"], "cartesian_positions_angstrom": [[-5.882, 1.232, -16.221], [-9.498, 1.233, -16.22], [-9.491, -1.42, -16.202], [-5.892, -1.417, -16.206], [-2.318, 3.878, -16.174], [-2.299, 1.216, -16.175], [-7.688, 2.558, -15.077], [-4.095, 2.534, -14.976], [-0.523, -0.131, -14.974], [-7.692, -0.035, -14.943], [-4.138, -0.093, -14.838], [-0.477, 2.569, -14.839], [-6.132, 3.769, -13.692], [-9.25, -1.561, -13.694], [-9.368, 1.384, -13.688], [-6.01, 1.385, -13.689], [-2.4, 3.832, -13.57], [-2.216, 1.169, -13.571], [-7.69, 2.535, -12.499], [-4.44, 2.992, -12.355], [-0.179, 0.326, -12.355], [-9.64, -0.088, -12.149], [-5.74, -0.087, -12.148], [-3.374, -0.036, -12.146], [-1.24, 2.628, -12.146], [-7.69, 2.644, -10.532], [-4.577, 2.687, -10.443], [-0.037, 0.023, -10.443], [-9.243, -0.016, -10.342], [-6.136, -0.015, -10.342], [-1.541, 2.678, -10.297], [-3.073, 0.014, -10.298], [-9.233, 1.788, -9.836], [-6.146, 1.789, -9.836], [-7.69, -0.912, -9.818], [-1.54, 4.458, -9.737], [-3.074, 1.794, -9.737], [-0.015, 1.773, -9.699], [-4.6, -0.89, -9.699], [-6.149, 1.789, -7.921], [-9.23, 1.789, -7.921], [-7.69, -0.902, -7.908], [-1.53, 4.451, -7.853], [-3.084, 1.788, -7.853], [-10.768, -0.893, -7.836], [-4.612, -0.893, -7.836], [-7.69, 0.888, -7.288], [-6.159, 3.549, -7.246], [-9.22, -1.779, -7.246], [-10.757, 0.897, -7.242], [-4.622, 0.897, -7.242], [-1.545, 0.893, -7.219], [-3.07, 3.557, -7.218], [-1.541, 0.892, -5.334], [-9.224, -1.778, -5.351], [-10.759, 0.892, -5.348], [-6.156, 3.549, -5.351], [-7.69, 0.887, -5.376], [-3.073, 3.555, -5.334], [-4.62, 0.892, -5.348], [-10.762, -0.886, -4.723], [-7.69, -0.887, -4.728], [-9.222, 1.775, -4.726], [-4.617, -0.886, -4.723], [-6.157, 1.775, -4.726], [-1.534, 4.442, -4.717], [-3.08, 1.778, -4.717], [-10.765, -0.888, -2.836], [-7.69, -0.888, -2.836], [-9.227, 1.776, -2.836], [-4.614, -0.888, -2.836], [-6.152, 1.776, -2.836], [-1.538, 4.44, -2.836], [-3.076, 1.776, -2.836], [-9.227, 0.0, -2.205], [-6.152, 0.0, -2.205], [-7.69, 2.664, -2.205], [-3.076, 0.0, -2.205], [-4.614, 2.664, -2.205], [0.0, 0.0, -2.205], [-1.538, 2.664, -2.205], [-9.227, 0.0, -0.312], [-6.152, 0.0, -0.312], [-7.69, 2.664, -0.312], [-3.076, 0.0, -0.312], [-4.614, 2.664, -0.312], [0.0, 0.0, -0.312], [-1.538, 2.664, -0.312], [-10.765, -0.888, 0.312], [-7.69, -0.888, 0.312], [-9.227, 1.776, 0.312], [-4.614, -0.888, 0.312], [-6.152, 1.776, 0.312], [-1.538, 4.44, 0.312], [-3.076, 1.776, 0.312], [-10.765, -0.888, 2.199], [-7.69, -0.888, 2.199], [-9.227, 1.776, 2.199], [-4.614, -0.888, 2.199], [-6.152, 1.776, 2.199], [-1.538, 4.44, 2.199], [-3.076, 1.776, 2.199], [-1.538, 0.888, 2.83], [-9.227, -1.776, 2.83], [-10.765, 0.888, 2.83], [-6.152, 3.552, 2.83], [-7.69, 0.888, 2.83], [-3.076, 3.552, 2.83], [-4.614, 0.888, 2.83], [-1.538, 0.895, 4.719], [-9.225, -1.773, 4.728], [-10.77, 0.892, 4.722], [-6.155, 3.554, 4.731], [-7.694, 0.891, 4.724], [-3.084, 3.557, 4.722], [-4.62, 0.892, 4.721], [-10.763, -0.883, 5.343], [-7.69, -0.88, 5.356], [-9.232, 1.776, 5.348], [-4.62, -0.878, 5.352], [-6.158, 1.776, 5.354], [-1.546, 4.448, 5.337], [-3.08, 1.778, 5.339], [-1.552, 4.452, 7.218], [-3.08, 1.781, 7.219], [-6.161, 1.778, 7.246], [-10.76, -0.883, 7.232], [-9.236, 1.776, 7.24], [-4.622, -0.872, 7.244], [-7.69, -0.873, 7.256], [-1.542, 2.676, 7.828], [-0.018, 5.328, 7.85], [-4.615, 2.676, 7.851], [-7.701, 2.678, 7.865], [-3.084, 0.012, 7.872], [-9.228, 0.005, 7.885], [-6.151, 0.006, 7.906], [-4.608, 2.674, 9.718], [-1.536, 2.672, 9.698], [-0.03, 5.318, 9.736], [-7.71, 2.685, 9.748], [-3.088, 0.01, 9.782], [-6.142, 0.007, 9.829], [-9.221, 0.002, 9.82], [-6.148, 1.825, 10.366], [-3.078, 1.819, 10.373], [-9.235, 1.808, 10.363], [-0.062, 1.762, 10.377], [-1.547, 4.419, 10.424], [-4.574, -0.934, 10.518], [-7.68, -0.903, 10.512], [-6.137, 0.078, 12.06], [-2.592, 0.232, 12.151], [-9.657, -0.142, 12.136], [-2.561, 2.978, 12.271], [-6.116, 2.732, 12.374], [-9.692, 2.9, 12.46], [-0.709, 4.251, 13.266], [-7.852, -1.259, 13.341], [-4.309, 1.492, 13.417], [-4.354, 4.144, 13.473], [-0.888, 1.584, 13.473], [-7.843, 1.373, 13.497], [-9.717, 0.14, 14.678], [-2.564, 0.152, 14.743], [-6.11, 0.142, 14.726], [-9.697, 2.801, 14.722], [-2.553, 2.866, 14.795], [-6.126, 2.807, 14.812], [-4.325, 1.494, 15.984], [-7.93, -1.175, 15.968], [-0.723, 4.152, 15.943], [-0.736, 1.483, 15.984], [-4.348, 4.162, 16.022], [-7.938, 1.48, 15.992], [-2.524, 0.15, 17.261], [-6.142, 2.823, 17.288], [-9.724, 0.153, 17.252], [-2.527, 2.833, 17.274], [-6.138, 0.159, 17.262], [-9.716, 2.824, 17.256], [-4.335, 4.156, 18.54], [-7.934, 1.486, 18.538], [-0.743, 1.49, 18.53], [-0.731, 4.156, 18.533], [-4.33, 1.491, 18.525], [-7.938, -1.173, 18.543], [-2.525, 2.833, 19.807], [-6.145, 0.155, 19.802], [-9.719, 2.822, 19.819], [-2.524, 0.154, 19.799], [-6.146, 2.83, 19.809], [-9.721, 0.154, 19.815], [-4.334, 1.496, 21.047], [-7.933, -1.173, 21.128], [-0.738, 4.153, 21.126], [-0.743, 1.488, 21.077], [-4.336, 4.154, 21.072], [-7.93, 1.491, 21.079]]}}], "notes_on_the_results": {"notes": ["the search could add or remove atoms at the chemical potentials given, as if from a reservoir, and the interface energy includes what that gained; had the two crystals been their only source, with pure elements left over, the same cells would give 2.18 J/m², or less if those elements reacted in turn"]}, "run_times": ["structure search with the learned potential PET-MAD, 3 runs (140 to 199 atoms): 913 to 931 s each on 16 vCPUs (AMD EPYC).", "r²SCAN relaxation in our DFT code, 2 runs (140 to 199 atoms): 123 to 472 s each on 16 vCPUs (AMD EPYC).", "r²SCAN single point in our DFT code (140 atoms): 852 s on 16 vCPUs (AMD EPYC).", "r²SCAN single point in our DFT code (199 atoms): 430 s on 16 vCPUs (AMD EPYC)."]}